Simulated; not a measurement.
{"series": "The coherent twin boundary on (1 1 1) in zinc-blende ZnTe, by biaxial strain", "what_changes": "the biaxial strain", "about": "These values are gathered from the members' own records, and the series may have further members that aren't given here. A pair of members is compared in the methods that have both. The methods disagree on it if two put it in opposite orders, each by more than any stated margin, and it's otherwise too close to tell if one is within that margin. Signs are counted likewise. A percentage is null where the mean size is within the margin. Agreement between methods doesn't show that they're right.", "quantities": [{"quantity": "the fault's energy, in mJ/m²", "methods_and_checks": [{"for": ["−2% of biaxial strain", "+2% of biaxial strain"], "about": "r²SCAN relaxed a member in our DFT code, with plane waves and PAW, and any other functional is a single point on that structure, scaled to its own volume but for HSE06 and TASK. The strain lies in the fault's plane, and the crystal is free along the normal. Against measured intrinsic, I2 and single Shockley faults in 20 semiconductors, the median error was 10% (6 mJ/m²) in r²SCAN, 11% in HSE06, 18% in PBEsol and 29% in LDA. r²SCAN missed by a factor of 1.7 to 4.6 in ZnO, where it was low, and in GaN, InN, BeO, ZnS and ZnSe, where it was high. Other stackings' energies weren't checked. The effect of strain or of carriers hasn't been checked against measurements."}, {"for": ["none"], "about": "r²SCAN relaxed a member in our DFT code, with plane waves and PAW, and any other functional is a single point on that structure, scaled to its own volume but for HSE06 and TASK. Against measured intrinsic, I2 and single Shockley faults in 20 semiconductors, the median error was 10% (6 mJ/m²) in r²SCAN, 11% in HSE06, 18% in PBEsol and 29% in LDA. r²SCAN missed by a factor of 1.7 to 4.6 in ZnO, where it was low, and in GaN, InN, BeO, ZnS and ZnSe, where it was high. Other stackings' energies weren't checked."}], "members": [{"member": "−2% of biaxial strain", "r2SCAN": 7.3, "HSE06": 5.7, "PBEsol": 6.5, "LDA": 6.6}, {"member": "none", "r2SCAN": 11.0, "HSE06": 8.6, "PBEsol": 10.4, "LDA": 11.4}, {"member": "+2% of biaxial strain", "r2SCAN": 14.6, "HSE06": 11.5, "PBEsol": 14.2, "LDA": 16.1, "r2SCAN in VASP": 15.2}], "agreement": {"margin": 2.0, "all methods": {"on_each_member's_sign": {"agree": 3, "disagree": 0}, "on_each_pair's_order": {"agree": 3, "disagree": 0}}, "HSE06 against r2SCAN": {"on_each_member's_sign": {"agree": 3, "disagree": 0}, "on_each_pair's_order": {"agree": 3, "disagree": 0}, "mean_difference": -2.37, "mean_absolute_difference_as_percent_of_the_mean_size": 21.6, "mean_absolute_difference_in_changes_between_members_as_percent_of_their_mean_size": 20.5}, "PBEsol against r2SCAN": {"on_each_member's_sign": {"agree": 3, "disagree": 0}, "on_each_pair's_order": {"agree": 3, "disagree": 0}, "mean_difference": -0.6, "mean_absolute_difference_as_percent_of_the_mean_size": 5.5, "mean_absolute_difference_in_changes_between_members_as_percent_of_their_mean_size": 5.5}, "LDA against r2SCAN": {"on_each_member's_sign": {"agree": 3, "disagree": 0}, "on_each_pair's_order": {"agree": 3, "disagree": 0}, "mean_difference": 0.4, "mean_absolute_difference_as_percent_of_the_mean_size": 7.9, "mean_absolute_difference_in_changes_between_members_as_percent_of_their_mean_size": 30.1}}}, {"quantity": "the narrowing of the gap in the repeated cell, in eV", "methods_and_checks": [{"for": ["−2% of biaxial strain", "+2% of biaxial strain"], "about": "Repeating the fault confines an edge that it doesn't bind, which lessens a narrowing or makes it negative. A lone fault has no such part. r²SCAN relaxed a member in our DFT code, with plane waves and PAW, and any other functional is a single point on that structure, scaled to its own volume but for HSE06 and TASK. Against 12 measured falls of an exciton's energy at stacking faults, HSE06's narrowing had a median error of 23% (0.03 eV). It was within 15% for six of seven faults in 4H-SiC and 78% too large for the (4,1) fault, and 31 to 52% too small in GaN, ZnO and GaAs. Other boundaries' levels weren't checked. Cells half as long again moved five narrowings by 0.02 eV (14%) on average, and more than doubled 3C-SiC's, which is polar. The effect of strain or of carriers hasn't been checked against measurements."}, {"for": ["none"], "about": "Repeating the fault confines an edge that it doesn't bind, which lessens a narrowing or makes it negative. A lone fault has no such part. r²SCAN relaxed a member in our DFT code, with plane waves and PAW, and any other functional is a single point on that structure, scaled to its own volume but for HSE06 and TASK. Against 12 measured falls of an exciton's energy at stacking faults, HSE06's narrowing had a median error of 23% (0.03 eV). It was within 15% for six of seven faults in 4H-SiC and 78% too large for the (4,1) fault, and 31 to 52% too small in GaN, ZnO and GaAs. Other boundaries' levels weren't checked. Cells half as long again moved five narrowings by 0.02 eV (14%) on average, and more than doubled 3C-SiC's, which is polar."}], "members": [{"member": "−2% of biaxial strain", "HSE06": 0.002, "r2SCAN": 0.0, "TASK": 0.0}, {"member": "none", "HSE06": -0.002, "r2SCAN": -0.001, "TASK": -0.002}, {"member": "+2% of biaxial strain", "HSE06": -0.012, "r2SCAN": -0.013, "TASK": -0.013}], "agreement": {"margin": 0.01, "all methods": {"on_each_member's_sign": {"agree": 1, "disagree": 0, "too_close_to_tell": 2}, "on_each_pair's_order": {"agree": 1, "disagree": 0, "too_close_to_tell": 2}}, "r2SCAN against HSE06": {"on_each_member's_sign": {"agree": 1, "disagree": 0, "too_close_to_tell": 2}, "on_each_pair's_order": {"agree": 1, "disagree": 0, "too_close_to_tell": 2}, "mean_difference": -0.000667, "mean_absolute_difference_as_percent_of_the_mean_size": null, "mean_absolute_difference_in_changes_between_members_as_percent_of_their_mean_size": null}, "TASK against HSE06": {"on_each_member's_sign": {"agree": 1, "disagree": 0, "too_close_to_tell": 2}, "on_each_pair's_order": {"agree": 1, "disagree": 0, "too_close_to_tell": 2}, "mean_difference": -0.001, "mean_absolute_difference_as_percent_of_the_mean_size": null, "mean_absolute_difference_in_changes_between_members_as_percent_of_their_mean_size": null}}}]}